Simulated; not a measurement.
{"formula": "CaSbF5", "space_group": "C2/c", "property": "band gap", "method": {"name": "HSE06, without phonons or spin–orbit coupling, but for the values that name the coupling", "program": "dft"}, "notes": ["HSE06's band edges were sought on its k-mesh, at points where the ground state's bands lie at or near their edges, and where its own levels pointed to a narrower gap. So a place that symmetry doesn't fix is usually taken from those bands, and is only rough.", "The change that spin–orbit coupling makes to the gap is from HSE06 made self-consistent with it.", "Coordinates of k are in the reciprocal axes of the conventional cell."], "values": {"band_gap_eV": 4.04, "gap_type": "direct", "valence_top_at": "near k = (0, 0.49, 0)", "conduction_bottom_at": "near k = (0, 0.49, 0)", "least_direct_gap_eV": 4.04, "band_gap_with_spin_orbit_eV": 3.99, "least_direct_gap_with_spin_orbit_eV": 3.99}, "structure": {"cell": {"a": 9.559, "b": 7.002, "c": 8.188, "beta": 114.83}, "sites": [["Ca", "4e", 0, 0.4687, 0.25], ["Sb", "4a", 0, 0, 0], ["F", "4e", 0, 0.1317, 0.25], ["F", "8f", 0.0108, 0.3111, 0.9615], ["F", "8f", 0.2454, 0.0269, 0.6304]], "relaxed_in": "r²SCAN", "starting_structure": "a calculated one from the Materials Project"}, "ground_state": {"method": "r²SCAN", "program": "dft", "energy_above_hull_meV_per_atom": 164, "band_gap_eV": 3.19, "band_gap_with_spin_orbit_eV": 3.13, "magnetic_order": "none"}, "notes_on_the_results": {"notes": ["The remaining notes are on the crystal's structure and ground state.", "Another structure of this formula, one from the Materials Project in space group Cmcm, lies 153 meV per atom below the crystal."], "on_the_method": {"known_error": "In our tests on ten ionic halides to which it gave 4 to 6 eV, HSE06 was 1.1 to 2.6 eV narrower than the measured band gap."}}, "run_times": {"this_property": ["HSE06 single point with band energies (14 atoms, 30 k-points, bands at 5 k-points): 58 s on 16 vCPUs (Intel Xeon).", "HSE06 single point (14 atoms, 16 k-points): 12 s on 16 vCPUs (Intel Xeon).", "HSE06+SOC single point (14 atoms, 16 k-points): 47 s on 16 vCPUs (Intel Xeon).", "Together these used 31 vCPU-minutes."]}}